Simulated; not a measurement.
{"property": "migration barrier of a dopant or an impurity", "host": "NiSi2", "host_structure": "fluorite-type", "guest": "As", "defect": "As on a site of Si, paired with a vacancy of Si", "definition": "The highest point of the lowest path that was found on which the guest can travel without end in at least one direction, counted from the defect's lowest form (a form is a relaxed local minimum). As for diffusion in equilibrium, the path needn't pass through that form, though a guest that starts there has to get out of it first. Only paths on which the vacancy stays within 3.9 Å of the guest's site count, so the path has any way that the vacancy needs round the guest as well as their exchange. At most one host atom may be on a site of another element, and it has to stay near the guest. It leaves out the energy to form the vacancy.", "method": "Plane-wave PAW DFT in our DFT code, on the host's r²SCAN lattice, with the supercell fixed and all atoms free. Forms were relaxed from many starts and joined by climbing-image elastic bands, in r²SCAN at 420 eV, in 96 sites with 2×2×2 k-points. In all it took 16 relaxations and 24 bands in r²SCAN. r²SCAN's barrier is from single points on the deciding structures, at 520 eV with 4×4×4 k-points. It has no spin polarisation. There is no zero-point, thermal, spin–orbit or added dispersion term.", "known_errors": "r²SCAN missed 10 measured activation energies of solutes in Cu and Al by 0.23 eV on average (at worst 0.56 too low). No other host was checked. The search can miss a lower form or path. A second one, with other random starts and twice the effort, moved 3 of 97 barriers by over 0.1 eV. VASP, on the same structures, came within 0.02 eV of 18 r²SCAN barriers of closed-shell defects in hosts with a gap, on average, and 0.11 at worst.", "migration_barrier_eV": {"r2SCAN": 1.46}, "r2SCAN_barrier_is_for_travel": "in all three dimensions", "highest_hop_in_which_the_guest_moves": {"top_over_the_lowest_form_eV": {"r2SCAN": 1.26}, "top_over_its_own_lower_end_in_r2SCAN_as_relaxed_eV": 1.29}, "directions": {"about": "These are r²SCAN's as relaxed, and those by extent count from form A. Directions and planes are in the conventional cell, and stand for their equivalents, which together may span more dimensions than one path does. All but the lowest had a lighter search, and so are upper bounds.", "r2SCAN_barriers_by_extent_of_travel_eV": {"in all three dimensions": 1.51}}, "path": {"about": "Structures and energies here are r²SCAN's as relaxed, before the final single points, and energies count from form A. A letter stands for all of a form's copies by symmetry, and a hop may be taken either way. Up to five of the lowest forms are listed, with those on the path. Other atoms than those named may lie well off their sites.", "forms": {"A": {"r2SCAN_energy_eV": 0.0, "is": "As on a site of Si, with a site of Si empty 2.7 Å from its own. Nearest to the guest are 4 Ni at 2.37 to 2.45 Å and 5 Si at 2.75 to 2.89 Å."}, "B": {"r2SCAN_energy_eV": 0.39, "is": "As on a site of Si, with a site of Si empty 3.8 Å from its own. Nearest to the guest are 4 Ni at 2.36 to 2.42 Å and 6 Si at 2.75 to 2.76 Å."}, "C": {"r2SCAN_energy_eV": 0.87, "is": "As 0.4 Å from a site of Si, with a site of Ni empty 2.3 Å from its own, and a host atom on another element's site. Nearest to the guest are 4 Ni at 2.38 to 2.56 Å, 2 Si at 2.57 Å and 2 Si at 2.90 to 2.91 Å."}, "D": {"r2SCAN_energy_eV": 0.99, "is": "As on a site of Si, with a site of Ni empty 2.3 Å from its own, and a host atom on another element's site. Nearest to the guest are 3 Ni at 2.46 Å, 3 Si at 2.57 to 2.62 Å and 3 Si at 2.85 to 2.88 Å."}, "E": {"r2SCAN_energy_eV": 1.69, "is": "As on a site of Ni, with a site of Si empty 2.3 Å from its own, and a host atom on another element's site. Nearest to the guest are 1 Ni at 2.43 Å and 6 Si at 2.43 to 2.58 Å."}}, "hops": [{"hop": 1, "between": ["A", "B"], "largest_moves": "Si by 2.6 Å", "r2SCAN_energies_along_it_eV": [0.0, 0.32, 1.18, 1.51, 1.35, 0.94, 0.6, 0.39], "is_the_highest": true}, {"hop": 2, "between": ["A", "A"], "largest_moves": "As by 2.4 Å", "r2SCAN_energies_along_it_eV": [0.0, 0.42, 1.24, 1.29, 1.26, 0.91, 0.25, 0.0]}], "a_sequence_of_hops_that_repeats": [1, 1, 2], "at_the_highest_saddle": "Nearest to the guest are 4 Ni at 2.38 to 2.44 Å and 5 Si at 2.74 to 2.80 Å."}, "r2SCAN_as_relaxed_by_sites_in_the_supercell_eV": {"96": 1.51}, "structures": {"about": "The cells are the host's r²SCAN ones. The atoms are those within 4.5 Å of the guest, in Å from it, as r²SCAN relaxed them. The saddle needn't lie beside the lowest form.", "space_group": "Fm-3m (225)", "conventional_cell_ang": [[5.386, 0.0, 0.0], [0.0, 5.386, 0.0], [0.0, 0.0, 5.386]], "supercell_ang": [[0.0, 0.0, 10.772], [10.772, 0.0, 0.0], [0.0, 10.772, 0.0]], "lowest_form": ["As 0.00 0.00 0.00", "Ni 1.46 -1.46 1.16", "Ni -1.46 1.46 1.16", "Ni -1.36 -1.36 -1.51", "Ni 1.36 1.36 -1.51", "Si -2.75 0.02 -0.15", "Si -0.02 2.75 -0.15", "Si 0.02 -2.75 -0.15", "Si 2.75 -0.02 -0.15", "Si 0.00 0.00 -2.89", "Si -2.63 0.01 2.54", "Si 0.01 -2.63 2.54", "Si -0.01 2.64 2.54", "Si 2.64 -0.01 2.54", "Si 2.69 2.69 -0.14", "Si -2.69 -2.69 -0.14", "Si -2.73 2.73 -0.19", "Si 2.73 -2.73 -0.19", "Si 0.01 -2.69 -2.84", "Si -2.69 0.01 -2.84", "Si -0.01 2.69 -2.84", "Si 2.69 -0.01 -2.84", "Ni 1.39 1.39 3.92", "Ni -1.39 -1.39 3.92", "Ni 4.06 1.35 1.19", "Ni -4.06 -1.35 1.19", "Ni -1.35 -4.06 1.19", "Ni 1.35 4.06 1.19"], "highest_saddle": ["As 0.00 0.00 0.00", "Ni -1.52 1.43 1.14", "Ni 1.46 -1.44 1.23", "Ni 1.37 1.39 -1.45", "Ni -1.38 -1.38 -1.47", "Si 0.02 -2.73 -0.09", "Si 2.75 0.01 -0.08", "Si -2.78 0.00 -0.13", "Si -0.01 2.80 -0.04", "Si 0.01 0.01 -2.80", "Si -0.28 1.35 2.89", "Si 0.01 -2.63 2.60", "Si 2.68 -0.01 2.60", "Si -2.71 0.03 2.58", "Si -2.70 -2.68 -0.08", "Si 2.68 2.72 -0.07", "Si 2.74 -2.70 -0.13", "Si -2.69 0.02 -2.78", "Si 0.01 -2.68 -2.79", "Si 2.70 0.03 -2.78", "Si 0.00 2.73 -2.75", "Si -2.74 2.78 -0.15", "Ni -1.36 -1.27 3.96", "Ni -1.36 -4.03 1.27", "Ni 4.06 1.38 1.26", "Ni -4.08 -1.34 1.25"]}, "warnings_in_any_run_including_those_set_aside": {"cutoff_below_recommended": "The cutoff of 420 eV is below the recommended 500 eV.", "neb_end_point": "The last end point is at least 0.986 eV higher than another geometry on the same side of the energy maximum, so the barrier from this end point is underestimated."}, "run_times": ["a stretch of the search, which is many r²SCAN relaxations and elastic bands, in our DFT code, 2 runs (95 atoms): 2,888 to 5,977 s each on 16 vCPUs (AMD EPYC).", "r²SCAN single point, at the higher cutoff and on the finer mesh, in our DFT code, 3 runs (95 atoms): 205 to 276 s each on 16 vCPUs (AMD EPYC)."]}